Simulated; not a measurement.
{"formula": "Hf2V3Ni", "space_group": "R-3m", "property": "electron–phonon coupling and superconductivity", "method": {"name": "Harmonic phonons and their coupling to the electrons by linear response in PBEsol, with spin–orbit coupling, and then the isotropic Eliashberg equations, with an assumed μ* of 0.13, the conventional value (arXiv:cond-mat/9604124), which we take at the phonons' root mean square energy", "program": "dft", "known_error": "In our tests on 11 heavy superconductors it gave 0.4 to 3.4 times the measured transition temperatures, and typically 0.8 times."}, "notes": ["The mesh of phonons stands for a supercell 12 Å wide. The electrons' smearing of 0.4 eV, with which the phonons were calculated, can hide a weak charge-density wave. For the sums over the Fermi surface, the phonons and their coupling were interpolated onto a much denser mesh.", "In our test, V and two compounds of Ni got three to five times their measured transitions, and other crystals that are rich in V, Cr or Ni may too.", "Our own script gets the gap at 0 K, which is Δ and not 2Δ, from the isotropic transition by Mitrović's fit, the coherence length from that gap, and the penetration depth from λ and the plasma energy, as means over directions for a crystal without defects.", "It's in PBEsol since we don't run r²SCAN's linear response with spin–orbit coupling."], "caution": "Some of these results are doubtful; see the notes after them.", "values": {"electron_phonon_coupling_lambda": 0.54, "lambda_by_the_element_that_moves": {"Hf": 0.17, "V": 0.29, "Ni": 0.08}, "three_lowest_branches_share_of_lambda_percent": 25, "most_strongly_coupled_share_of_the_zone_that_gives_half_of_lambda_percent": 44, "superconducting_temperature_K": 1.9, "superconducting_temperature_at_other_mu_star_K": {"0.10": 3.1, "0.16": 1.1}, "superconducting_temperature_anisotropic_K": 2.1, "superconducting_temperature_by_mcmillans_formula_K": 2.2, "superconducting_temperature_by_allen_and_dynes_formula_K": 2.3, "superconducting_gap_meV": 0.3, "gap_spread_percent": 39, "london_penetration_depth_nm": 79, "coherence_length_nm": 110, "sommerfeld_coefficient_with_phonon_enhancement_mJ_per_K2_per_mol_of_formula_units": 20, "states_of_both_spins_at_fermi_level_per_eV_per_atom": 0.94, "plasma_energy_eV": 3.1, "root_mean_square_fermi_speed_1e6_m_per_s": 0.24, "coupling_weighted_logarithmic_mean_phonon_energy_meV": 18, "coupling_weighted_root_mean_square_phonon_energy_meV": 21, "lambda_times_mean_square_phonon_energy_meV2": 250, "phonon_energy_below_which_half_of_lambda_lies_meV": 22, "highest_phonon_energy_meV": 39}, "structure": {"cell": {"a": 5.02, "c": 12.794}, "sites": [["Hf", "6c", 0, 0, 0.3738], ["V", "9d", 0.5, 0, 0.5], ["Ni", "3a", 0, 0, 0]], "relaxed_in": "r²SCAN", "starting_structure": "a calculated one from the Alexandria database"}, "ground_state": {"method": "r²SCAN", "program": "dft", "energy_above_hull_meV_per_atom": 1, "magnetic_order": "none"}, "notes_on_the_results": {"notes": ["The values aren't for the structure given, but for the one to which it relaxes again in PBEsol without spin–orbit coupling, where its volume is 2.3% smaller.", "The anisotropic transition temperature is from equations that let the gap vary over the Fermi surface, and follow the density of states away from the Fermi level. At a quarter of that temperature, the middle 90% of the states at the Fermi level have gaps of 0.25 to 0.37 meV, a spread of 39% of their mean.", "With an eighth of the points on the mesh for the Fermi surface, λ comes out 1% higher, and the transition 0.1 K higher. The full mesh's density of states is within 3% of the converged one. The phonons' own mesh wasn't refined. At q = (0, 0, 1.5) and q = (0.5, 0, 0.5) in the reciprocal axes of the cell that is given, where a distortion would double the primitive cell, the phonons are merely interpolated, so an instability there could be missed."]}, "run_times": {"this_property": ["PBEsol single point, 2 runs (6 atoms): 6 s (98 k-points) and 14 s (1,024 k-points) on 4 vCPUs (Intel Xeon).", "PBEsol relaxation (6 atoms, 432 k-points, 6 steps): 14 s on 4 vCPUs (Intel Xeon).", "PBEsol+SOC DFPT electron–phonon coupling with its ground state, Boltzmann resistivity and Eliashberg equations (6 atoms, 432 k-points, 16-point q-mesh, 8,192-point fine k- and q-mesh): 2.2 h on 60 vCPUs (Intel Xeon).", "Together these used 135 vCPU-hours."]}}